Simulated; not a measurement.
{"formula": "KSH", "space_group": "P2_1/m", "property": "phonon spectrum", "method": {"name": "harmonic phonons by finite displacements in r²SCAN", "program": "The DFT code for the forces and phonopy 4.13 for the interpolation, with our own scripts for the force constants and sums", "known_error": "In our tests of r²SCAN on insulators without moments, the highest optical frequency at Γ, without any longitudinal shift, was typically 1.3% from the measured one (91 crystals) and the entropy at 298 K 1.2% (62), with nine in ten within about 6 and 4%, but one soft polar mode was 30% too low."}, "notes": ["The force constants are from frozen waves at 16 distinct wavevectors, on a superlattice that is at least 16 Å across.", "The LO–TO splitting is from Born charges and ε∞ found by perturbation theory with r²SCAN.", "The sums over the modes are given whether or not the crystal survives to each temperature, and leave out anharmonicity and thermal expansion.", "An instability between the calculated wavevectors could be missed, as could a weak one to a uniform strain.", "The Debye temperature is that of a Debye spectrum with the same mean frequency, and can lie far from the usual one, which rests on the sound waves.", "The dispersion's lines are in the reciprocal axes of the conventional cell, and run from Γ up to the wave that doubles the primitive cell. A point with * is interpolated, which is least sure for the lowest branches, and can make a real mode imaginary. At ζ = 0 the longitudinal modes have their shift for that direction.", "Wavevectors q are in the reciprocal axes of the conventional cell.", "The remaining notes are on the crystal's structure and ground state.", "The gap in r²SCAN is typically 20 to 30% too narrow, by our tests."], "values": {"has_imaginary_modes": false, "highest_frequency_cm-1": 2653, "optical_frequencies_at_gamma_cm-1": [55, 69, 106, 118, 131, 138, 144, 146, 151, 288, 408, 411, 432, 2647, 2651], "frequencies_at_zone_boundary_cm-1": {"q = (0, 0, 1/2)": [33, 38, 42, 50, 98, 110, 127, 129, 144, 149, 152, 164, 318, 385, 415, 424, 2647, 2652], "q = (1/2, 1/2, 0)": [53, 53, 68, 68, 105, 105, 131, 131, 142, 142, 149, 149, 310, 310, 432, 432, 2650, 2650], "q = (0, 1/2, 0)": [55, 55, 87, 87, 103, 103, 115, 115, 141, 141, 153, 153, 356, 356, 415, 415, 2649, 2649], "q = (1/2, 0, 0)": [68, 75, 89, 96, 108, 113, 117, 122, 125, 141, 148, 149, 330, 352, 363, 391, 2648, 2653], "q = (1/2, 1/2, 1/2)": [79, 79, 85, 85, 98, 98, 119, 119, 140, 140, 146, 146, 336, 336, 393, 393, 2650, 2650], "q = (1/2, 0, 1/2)": [82, 91, 93, 93, 102, 111, 118, 118, 133, 134, 144, 153, 298, 333, 379, 419, 2649, 2653], "q = (0, 1/2, 1/2)": [83, 83, 90, 90, 101, 101, 115, 115, 131, 131, 147, 147, 363, 363, 421, 421, 2649, 2649]}, "dispersion_cm-1": {"(ζ, 0, 0)": {"ζ = 0": [0, 0, 0, 55, 69, 106, 131, 134, 138, 146, 151, 186, 288, 408, 411, 433, 2647, 2651], "ζ = 1/8*": [17, 29, 35, 58, 77, 104, 129, 136, 137, 146, 148, 183, 294, 402, 408, 419, 2647, 2652], "ζ = 1/4": [36, 57, 67, 67, 94, 98, 127, 132, 137, 140, 145, 175, 308, 386, 388, 402, 2648, 2652], "ζ = 3/8*": [54, 80, 83, 85, 94, 112, 122, 125, 129, 139, 144, 163, 323, 362, 370, 395, 2648, 2653], "ζ = 1/2": [68, 75, 89, 96, 108, 113, 117, 122, 125, 141, 148, 149, 330, 352, 363, 391, 2648, 2653]}, "(0, ζ, 0)": {"ζ = 0": [0, 0, 0, 55, 69, 106, 118, 131, 144, 146, 151, 201, 294, 408, 411, 432, 2647, 2651], "ζ = 1/8*": [13, 25, 35, 67, 71, 102, 118, 129, 143, 145, 150, 198, 300, 408, 408, 430, 2647, 2651], "ζ = 1/4*": [26, 50, 66, 76, 91, 92, 117, 123, 140, 144, 146, 188, 314, 399, 409, 425, 2648, 2650], "ζ = 3/8*": [40, 71, 72, 88, 91, 105, 114, 122, 135, 142, 144, 173, 334, 380, 411, 419, 2648, 2650], "ζ = 1/2": [55, 55, 87, 87, 103, 103, 115, 115, 141, 141, 153, 153, 356, 356, 415, 415, 2649, 2649]}, "(0, 0, ζ)": {"ζ = 0": [0, 0, 0, 55, 69, 106, 127, 131, 138, 146, 151, 193, 288, 408, 411, 434, 2647, 2651], "ζ = 1/8*": [5, 12, 29, 54, 68, 110, 127, 131, 139, 144, 151, 191, 292, 408, 409, 433, 2647, 2651], "ζ = 1/4*": [14, 24, 50, 56, 64, 119, 128, 131, 139, 141, 150, 184, 300, 401, 410, 430, 2647, 2651], "ζ = 3/8*": [25, 35, 44, 56, 82, 121, 126, 130, 142, 143, 149, 173, 312, 390, 413, 426, 2647, 2652], "ζ = 1/2": [33, 38, 42, 50, 98, 110, 127, 129, 144, 149, 152, 164, 318, 385, 415, 424, 2647, 2652]}}, "density_of_states": {"bin_width_cm-1": 200, "percent_of_modes": [67, 14, 8, 0, 0, 0, 0, 0, 0, 0, 0, 0, 0, 11]}, "mean_frequency_cm-1": 450, "mean_frequency_by_element_cm-1": {"K": 105, "H": 1102, "S": 143}, "debye_temperature_of_the_mean_frequency_K": 864, "widest_gap_cm-1": 2213, "branch_groups": [{"branches": 12, "range_cm-1": [0, 201], "kinetic_energy_percent": {"K": 49, "S": 49}}, {"branches": 4, "range_cm-1": [288, 434], "kinetic_energy_percent": {"H": 97}}, {"branches": 2, "range_cm-1": [2647, 2653], "kinetic_energy_percent": {"H": 97}}], "zero_point_energy_meV_per_atom": 83.7, "vibrational_free_energy_meV_per_atom": {"50 K": 83, "100 K": 79, "200 K": 60, "298 K": 31, "600 K": -93, "1000 K": -311}, "vibrational_entropy_J_per_K_mol_atoms": {"50 K": 4.3, "100 K": 12.1, "200 K": 23.7, "298 K": 31.6, "600 K": 46.5, "1000 K": 57.9}, "isochoric_heat_capacity_J_per_K_mol_atoms": {"50 K": 8.1, "100 K": 14.2, "200 K": 18.9, "298 K": 20.5, "600 K": 21.9, "1000 K": 22.9}, "isochoric_specific_heat_at_298_K_J_per_g_K": 0.851, "mean_on_site_force_constant_N_per_m": {"K": 30, "H": 140, "S": 163}, "rms_displacement_along_one_axis_at_298_K_Å": {"K": 0.177, "H": 0.276, "S": 0.173}, "rms_displacement_along_one_axis_at_0_K_Å": {"K": 0.07, "H": 0.191, "S": 0.072}, "rms_displacement_by_axis_at_298_K_Å": {"K": {"a": 0.177, "b": 0.181, "c": 0.173}, "H": {"a": 0.253, "b": 0.316, "c": 0.275}, "S": {"a": 0.176, "b": 0.176, "c": 0.17}}}, "measured": ["Measured on KHS (R-3m): heat capacity 75.3 J/(mol K) (298 K)."], "structure": {"cell": {"a": 4.363, "b": 4.921, "c": 6.588, "beta": 100.96}, "sites": [["K", "2e", 0.2351, 0.25, 0.2622], ["H", "2e", 0.5276, 0.25, 0.8962], ["S", "2e", 0.2578, 0.25, 0.7578]], "relaxed_in": "r²SCAN", "starting_structure": "a calculated one from the Materials Project"}, "ground_state": {"method": "r²SCAN", "program": "dft", "energy_above_hull_meV_per_atom": 0, "magnetic_order": "none"}, "notes_on_the_results": {"notes": ["The optical frequencies at Γ are without the shift of the longitudinal modes, which takes none above the highest.", "The zone's boundary is listed only where a wave doubles the cell. The softest mode there has 59% of its kinetic energy on K and 38% on S, and moves the atoms mostly along b. H moves furthest."]}, "run_times": {"this_property": ["r²SCAN single point, 51 runs: from 8 s (6 atoms, 128 k-points) to 20 s (12 atoms, 64 k-points) on 4 vCPUs (AMD EPYC), summing to 13 min.", "r²SCAN single point, 58 runs (24 atoms, 32 k-points): 7 to 16 s each on 16 vCPUs (AMD EPYC), summing to 10 min.", "r²SCAN DFPT permittivity and Born charges with their ground state (6 atoms, 72 k-points, further k-points of its own for the field's response): 7 s on 16 vCPUs (AMD EPYC).", "phonopy, phonon spectrum and thermal properties from given force constants (6 atoms): 2 s on 4 vCPUs (AMD EPYC).", "phonopy, phonon density of states from given force constants (6 atoms): 2 s on 4 vCPUs (AMD EPYC).", "phonopy, phonon dispersion from given force constants (6 atoms): 2 s on 4 vCPUs (AMD EPYC).", "Together these used 3.6 vCPU-hours."]}}